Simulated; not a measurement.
{"formula": "RbFe(SeO4)2", "space_group": "P321", "property": "dielectric response", "method": {"name": "r²SCAN+U (U = 2.5 eV on Fe) finite displacements for the vibrations and the Born charges, by forces and Berry phases, and HSE06 perturbation theory for the electronic permittivity, at 0 K, in its magnetic order", "program": "dft", "known_error": "In our tests of this method on magnetic insulators in which HSE06 gave a value, most of them with a U, the electronic permittivity was typically 5% from the measured one (12 crystals, whose mean errors reached 10%), and the static one typically 7% (15, many measured at room temperature, whose mean errors reached 21%)."}, "notes": ["Perturbation theory here doesn't take r²SCAN with spin, so the electronic permittivity is HSE06's, on the same structure.", "The indices and the reflectance, at normal incidence, hold well below the gap and above the vibrations, and the polarisability is by Clausius and Mossotti's relation. A single permittivity is a mean over directions, and the single index and the reflectance follow from the mean electronic permittivity. The principal indices are listed lowest first, and the birefringence is their spread.", "Tensors have x along a and y in the plane of a and b, and a Born tensor is that of the atom at its site's listed position, with a row for each direction of the field. An element's sites are numbered in the structure's order.", "The listed frequencies are harmonic, at Γ and transverse, with each degenerate set given once, and a negative one is imaginary. Stability away from Γ wasn't calculated.", "The remaining notes are on the crystal's structure and ground state.", "A real form can lie above another if it is made at high pressure or temperature. DFT can also misrank two forms, as r²SCAN puts rutile above anatase, and hcp Co above bcc.", "In our tests on oxides, the gap in r²SCAN with a U missed measured ones by 0.5 eV on average, and was about as often too wide as too narrow.", "r²SCAN+U can choose the wrong magnetic order, or give one to a crystal that really has none."], "caution": "The crystal's structure or ground state is in some doubt; see the notes after the results.", "values": {"static_permittivity": null, "electronic_permittivity": 2.91, "ionic_permittivity": null, "refractive_index": 1.71, "principal_refractive_indices": [1.671, 1.724, 1.724], "birefringence": 0.052, "reflectance_below_the_gap": 0.068, "electronic_polarisability_Å3_per_formula_unit": 17.9, "static_permittivity_tensor": null, "electronic_permittivity_tensor": [[2.97, 0, 0], [0, 2.97, 0], [0, 0, 2.79]], "born_charges_e": [{"site": "Rb", "mean": 1.29, "tensor": [[1.2, 0, 0], [0, 1.2, 0], [0, 0, 1.46]]}, {"site": "Fe", "mean": 4.03, "tensor": [[4.28, 0, 0], [0, 4.28, 0], [0, 0, 3.53]]}, {"site": "Se", "mean": 3.96, "tensor": [[4.28, 0.61, 0], [-0.61, 4.28, 0], [0, 0, 3.32]]}, {"site": "O1", "mean": -1.35, "tensor": [[-1.1, -0.06, 0], [0.06, -1.1, 0], [0, 0, -1.84]]}, {"site": "O2", "mean": -1.76, "tensor": [[-2.51, 0.75, 0.99], [0.78, -1.43, -0.4], [0.68, -0.36, -1.32]]}], "infrared_active_frequencies_cm-1": [-64, 69, 72, 118, 161, 175, 218, 307, 325, 337, 369, 413, 435, 801, 833, 870, 925], "permittivity_that_each_adds": null, "other_optical_frequencies_cm-1": [174, 229, 401, 897, 970], "highest_polar_longitudinal_frequency_cm-1": 971}, "structure": {"cell": {"a": 5.11, "c": 8.518}, "sites": [["Rb", "1a", 0, 0, 0], ["Fe", "1b", 0, 0, 0.5], ["Se", "2d", "1/3", "2/3", 0.2847], ["O", "2d", "1/3", "2/3", 0.095], ["O", "6g", 0.0699, 0.7384, 0.3478]], "relaxed_in": "r²SCAN+U (U = 2.5 eV on Fe)", "starting_structure": "a calculated one from the Materials Project"}, "ground_state": {"method": "r²SCAN+U", "program": "dft", "energy_above_hull_meV_per_atom": 48, "magnetic_order": "ferromagnetic", "kind_of_order_is_decided_in_this_method": false}, "notes_on_the_results": {"notes": ["The static permittivity is too unsure to count as a result. A vibration at Γ is imaginary, at 64i cm⁻¹, so in r²SCAN+U the crystal would distort, unless zero-point motion or heat holds it. The ions' response holds only at a minimum. Moving the atoms along the vibration at 64i cm⁻¹ would lower the space group to C2, or further, depending on how its components are combined. From the electrons and the real vibrations alone, the static permittivity would be 8.99 in the plane of a and b and 7.61 along c, with a mean of 8.53. That leaves out a polar vibration that came out imaginary or at zero, so a real crystal's value may be far higher for a field along that vibration's dipole.", "The lowest optical vibration's kinetic energy is 82% O and 15% Se, and the highest one's 78% O and 22% Se.", "By site, the lowest vibration's kinetic energy is 75% O2 and 15% Se.", "For comparison, the crystal was relaxed again and calculated wholly in PBEsol, with a U of 3.5 eV on Fe. Its volume there is 0.3% larger. Its gap on the k-mesh is then 1.89 eV. That gives a mean electronic permittivity of 3.43 and no firm static one, with the lowest vibration at 63i cm⁻¹. That relaxation, and any run in PBEsol with phonons or Berry phases, count in this record's times, but not in its values.", "The remaining notes are on the crystal's structure and ground state.", "The crystal lies 48 meV per atom above another structure of this formula, one from Alexandria in space group R-3.", "The magnetic order is undecided, since the lowest states are too close to rank with confidence."]}, "run_times": {"this_property": ["r²SCAN+U finite-difference Γ-point phonons with their ground state (12 atoms, 108 k-points, spin-polarised): 2.0 min on 16 vCPUs (Intel Xeon).", "r²SCAN+U single point with Berry-phase polarisation (12 atoms, 144 k-points, spin-polarised): 41 s on 4 vCPUs (Intel Xeon).", "r²SCAN+U single point with Berry-phase polarisation, 12 runs (12 atoms, 144 k-points, spin-polarised): 12 to 27 s each on 16 vCPUs, summing to 3.6 min.", "HSE06 single point (12 atoms, 36 k-points, spin-polarised): 30 s on 16 vCPUs (Intel Xeon).", "HSE06 DFPT permittivity and Born charges with their ground state (12 atoms, 36 k-points, further k-points of its own for the field's response, spin-polarised): 2.5 min on 32 vCPUs (AMD EPYC).", "PBEsol+U single point, 2 runs (12 atoms, spin-polarised): 13 s (75 k-points) and 24 s (243 k-points) on 4 vCPUs (AMD EPYC).", "PBEsol+U relaxation (12 atoms, 75 k-points, spin-polarised, 8 steps): 31 s on 4 vCPUs (AMD EPYC).", "PBEsol+U single point with band energies (12 atoms, 243 k-points, bands at 65 k-points, spin-polarised): 13 s on 16 vCPUs (AMD EPYC).", "PBEsol+U single point with band energies (12 atoms, 243 k-points, bands at 42 k-points, spin-polarised): 33 s on 4 vCPUs (AMD EPYC).", "PBEsol+U DFPT Γ-point phonons, permittivity and Born charges with their ground state (12 atoms, 108 k-points, further k-points of its own for the field's response, spin-polarised): 1.7 min on 16 vCPUs (Intel Xeon).", "Together these used 3.6 vCPU-hours."]}}